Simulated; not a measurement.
{"formula": "LiPr2(CN2)2F3", "space_group": "C2/c", "property": "large polarons", "method": {"name": "r²SCAN, by Fröhlich's model and Feynman's solution of it, from the band masses, the Born charges and the vibrations at Γ", "program": "our DFT code", "known_error": "In our tests on six simple semiconductors and halides, the electrons' coupling lay within 20% of the value that follows from measurements in five (listed by Devreese, arXiv:cond-mat/0004497) and was half of it in CuCl (whose measured phonon we took from memory), and holes, edges of d or f bands and compounds of Pb, Bi or Po weren't tested; none of those tests used our PAW files with 4f in the core."}, "notes": ["With 4f held in the core, the band edges are those of the other electrons, and the real crystal may have a 4f level between them.", "Masses are in electron masses, at the polar phonons' energy from each band edge, and α is the Fröhlich coupling. The model leaves out short-range forces, which can trap a carrier whatever its α.", "Here k is in the reciprocal vectors of the cell that is given.", "The remaining notes are on the crystal's structure and ground state.", "Pr is calculated as trivalent, with its 4f electrons held in the core, so their moment and levels are left out. Its PAW file is pslibrary's, regenerated with an added f projector that was set by agreement with VASP.", "Pr's filled 4f level can really lie above the anions' bands, and narrow the gap greatly.", "The gap in r²SCAN is usually too narrow, unless a real 4f level lies inside it."], "structure": {"cell": {"a": 11.631, "b": 6.591, "c": 8.531, "beta": 115.26}, "sites": [["Li", "4e", 0, 0.0947, 0.25], ["Pr", "8f", 0.2133, 0.4953, 0.3322], ["C", "8f", 0.0241, 0.2504, 0.9528], ["N", "8f", 0.086, 0.2017, 0.6331], ["N", "8f", 0.1364, 0.2997, 0.0362], ["F", "4e", 0, 0.3929, 0.25], ["F", "8f", 0.1862, 0.1227, 0.3654]], "relaxed_in": "r²SCAN", "starting_structure": "a calculated one from the Materials Project"}, "values": {"electron_frohlich_coupling": 3.69, "electron_polaron_binding_meV": 207, "electron_polaron_mass_m_e": 3.1, "hole_frohlich_coupling": null, "hole_polaron_binding_meV": null, "hole_polaron_mass_m_e": null, "mean_longitudinal_polar_phonon_meV": 53}, "ground_state": {"method": "r²SCAN", "program": "our DFT code", "energy_above_hull_meV_per_atom": 0, "magnetic_order_without_4f_moments": "none"}, "notes_on_the_results": {"notes": ["ε∞ is 3.63 and ε₀ is 11.9, and 1/ε∞ − 1/ε₀, as a mean over directions, is 0.195. The longitudinal polar modes that screen most lie between 35 and 81 meV.", "Electrons, at Γ: the conductivity mass is 1.3, and α uses ⟨√m⟩² = 1.3. Summed over the polar modes, α is 3.69, and with a mean phonon of 53 meV the length √(ħ/2mω) is 7.3 Å. The polaron is bound by 207 meV, and its mass is 3.1.", "Holes, at the zone-boundary point k = (1, 0, 0): the conductivity mass is 5.6, and α uses ⟨√m⟩² = 5.7. Summed over the polar modes, α is 7.92, and with a mean phonon of 52 meV the length √(ħ/2mω) is 3.6 Å. The polaron is bound by 500 meV, and its mass is 250. With the band's anisotropy, the coupling adds to the polaron's mass, to first order, as α = 9.97 would in a round band. By direction and band, the masses run from about 2.0 to 16 or more, so one mass stands for them only roughly. The polaron's binding and mass are unsure, since so strongly coupled a carrier may well trap itself and hop, which a large polaron's model doesn't describe. Many carriers would lie further from the edge than the band was followed, so the conductivity mass and the polaron's mass are rough. None of these numbers for the holes counts as a value, since in r²SCAN another valley at a point near k = (0, 0.6, 0), or a flat stretch of the band, lies within 0.05 eV of their edge, and the model leaves that out.", "Each band within 0.12 eV of an edge is calculated out to 0.4 Å⁻¹ from it, and interpolated smoothly between the calculated directions. The conductivity mass is from the carriers' mean squared speed in those bands, by Boltzmann's weights. Their kT is set to two fifths of the phonons' energy, so that a parabolic band's current would be carried at that energy.", "For the coupling and the range of masses, a band is taken as a parabola in each direction, which understates α and the polaron's mass where it flattens further out. Where it doesn't reach the phonons' energy, the parabola is fitted where it comes nearest to that, and is rough. In the coupling, a split-off band counts by its Boltzmann factor at 300 K, or is left out if it's over 0.04 eV away and flat in some direction. A polaron's mass is the conductivity mass times the factor that Feynman's whole solution gives for the ellipsoid that best fits its band."]}, "run_times": {"this_property": ["Our DFT code, r²SCAN DFPT Γ-point phonons, permittivity and Born charges with their ground state (24 atoms, 30 k-points, 240-point k-mesh for the field's response in a reduced basis): 13 min on 16 vCPUs (AMD EPYC).", "Our DFT code, r²SCAN single point with band energies, 2 runs (24 atoms, 30 k-points, bands at 105 k-points): 14 to 16 s each on 16 vCPUs (AMD EPYC).", "Our DFT code, r²SCAN single point with band energies, 2 runs (24 atoms, 30 k-points, bands at 10 k-points): 13 s each on 4 vCPUs (AMD EPYC).", "Together these used 3.7 vCPU-hours."]}}